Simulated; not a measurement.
{"material": "amorphous Si₉₄Al₆ oxide", "nominal_atomic_percent": {"Al": 2.02, "O": 66.33, "Si": 31.65}, "how_its_cells_were_made": "The learned potential PET-MAD-S 1.6 cooled 6 melts of about 101 atoms (starting temperature 4400 to 4500 K) at 96 to 99 K/ps, with its pressure corrected to DFT's, to 45% of their starting temperature, and then to 300 K in a few ps. VASP, in r²SCAN+rVV10 without spin, then relaxed each glass's atoms and volume at 0 K. Springs kept the hot anions from pairing. So fast a quench leaves more disorder than a real glass has, and the composition may really crystallise or unmix.", "cell": "Number 1 of 6. One cell's values scatter about the glass's.", "atoms_in_the_cell": {"Al": 2, "O": 67, "Si": 32}, "structure": {"method": "A learned potential's quench, last relaxed in r²SCAN+rVV10 by our DFT code.", "cubic_cell_side_angstrom": 11.286, "positions_angstrom": {"Al": [[10.71, 8.67, 4.05], [5.98, 7.22, 0.15]], "O": [[6.63, 5.8, 8.14], [5.44, 3.74, 8.93], [5.31, 4.58, 6.14], [11.21, 4.17, 9.45], [0.23, 10.41, 9.89], [0.28, 10.05, 3.44], [7.51, 11.14, 1.54], [2.97, 4.29, 10.18], [9.62, 7.31, 0.58], [5.8, 3.36, 3.82], [2.89, 6.93, 10.29], [0.32, 0.68, 6.65], [4.49, 10.3, 9.13], [1.82, 5.66, 3.44], [7.4, 2.42, 8.12], [7.69, 3.62, 5.72], [2.72, 0.49, 7.83], [5.14, 8.66, 11.08], [3.16, 2.06, 0.41], [0.99, 3.44, 0.46], [4.9, 1.45, 9.57], [7.51, 10.94, 4.1], [9.72, 10.84, 8.15], [2.82, 3.26, 3.7], [6.74, 10.73, 10.41], [9.37, 8.77, 9.69], [2.59, 1.24, 5.3], [7.67, 1.87, 11.05], [2.76, 7.46, 1.7], [3.95, 5.79, 8.13], [6.05, 6.61, 1.74], [11.16, 7.76, 5.44], [4.25, 9.27, 5.77], [4.43, 11.05, 0.49], [9.67, 3.55, 0.3], [9.5, 10.48, 5.68], [9.35, 11.16, 11.04], [6.82, 5.68, 4.2], [4.34, 5.61, 3.52], [3.39, 0.83, 2.74], [9.6, 6.19, 9.4], [1.84, 10.09, 5.94], [5.23, 5.77, 10.42], [0.09, 6.02, 7.49], [0.02, 8.64, 7.94], [2.42, 8.21, 4.17], [5.58, 7.96, 3.92], [0.84, 8.43, 0.24], [7.63, 4.39, 10.27], [9.76, 0.49, 2.83], [0.9, 1.38, 3.3], [5.46, 1.94, 1.64], [0.19, 7.55, 2.68], [7.2, 3.86, 1.45], [7.03, 9.15, 5.82], [0.36, 0.1, 1.08], [5.4, 7.17, 6.41], [8.98, 8.72, 3.94], [5.2, 1.23, 7.28], [7.77, 2.0, 3.03], [9.37, 4.19, 7.62], [2.14, 7.64, 6.71], [0.82, 6.1, 0.6], [7.43, 7.14, 10.52], [11.05, 1.69, 10.27], [9.29, 1.71, 6.55], [3.22, 4.5, 1.45]], "Si": [[0.04, 0.15, 2.68], [4.11, 1.11, 1.31], [1.86, 7.22, 3.06], [5.2, 10.18, 10.62], [6.38, 4.95, 9.48], [8.24, 9.76, 4.91], [0.5, 7.49, 6.89], [11.13, 7.36, 1.03], [2.59, 3.55, 0.3], [10.49, 9.63, 8.9], [5.82, 2.24, 8.45], [6.43, 4.3, 4.99], [10.39, 5.15, 8.45], [5.72, 6.48, 3.28], [6.51, 2.8, 2.49], [11.04, 3.23, 10.75], [3.09, 4.7, 3.06], [8.98, 7.35, 10.33], [8.45, 3.0, 7.01], [1.88, 0.33, 6.44], [10.03, 0.3, 6.75], [3.69, 5.64, 9.71], [2.0, 7.25, 0.28], [4.23, 0.44, 8.41], [8.07, 3.38, 0.17], [7.81, 0.26, 0.01], [8.17, 0.46, 2.88], [5.61, 8.44, 5.46], [10.93, 0.21, 10.92], [2.43, 1.67, 3.76], [5.29, 5.81, 7.19], [2.7, 8.77, 5.67]]}}, "density": {"method": "The volume that VASP's r²SCAN+rVV10 gave after the learned potential's quench.", "known_error": "It was 4% from the measured density (root mean square) in 45 oxide glasses and dense films.", "g_per_cm3": 2.34}, "thermal_conductivity": {"method": "Calculated by the harmonic theory of Allen and Feldman, in r²SCAN+rVV10 without spin, by our plane-wave PAW DFT code. That relaxed the cell's atoms again at its volume, to 0.003 eV/Å, and found its force constants by perturbation theory, at 500 eV and Γ. They were interpolated to 4×4×4 wavevectors, with the long-ranged forces of the Born charges. A mode's diffusivity sums its couplings to the others by the heat flux, and we gave that sum's delta function a Gaussian's standard deviation of 1.5 meV, which is four spacings of the lower half of the modes. The modes have Bose–Einstein statistics, and the structure is frozen at every temperature. Anharmonicity, the long free paths of sound waves, any electrons' heat and a film's interfaces are left out.", "known_error": "It usually reads low, and it failed its check on films. For about 55 bulk oxide glasses at room temperature, it gave a median 0.8 of the measured value, and 0.65 to 1.1 for eight in ten. About a quarter of those were measured as diffusivities, which we multiplied by our own heat capacities. For 19 oxide and nitride films the median was 0.8 too, but that range was 0.5 to 1.6, and it predicted the changes between one laboratory's films no better than assuming none. In–Zn and In–Ga–Zn oxides read 0.45 to 0.75, and no oxide of Hf or Zr could be checked. Other temperatures are nearly unchecked, and the cold values can be much lower still, as Si₃N₄'s was at 100 K.", "at_300_k_w_per_m_k": 0.942, "along_x_y_and_z_at_300_k_w_per_m_k": [0.926, 0.945, 0.954], "by_temperature_w_per_m_k": {"100 K": 0.445, "150 K": 0.636, "200 K": 0.771, "250 K": 0.868, "300 K": 0.942, "400 K": 1.04, "500 K": 1.11, "600 K": 1.15}}, "dielectric_response": {"method": "Perturbation theory in r²SCAN+rVV10 by our DFT code, on a shifted 2×2×2 mesh, with the ions' part from the harmonic modes at Γ. One soft mode can dominate that part in a cell.", "known_error": "These weren't themselves checked against measurements. In 356 oxide cells both constants were a median 2% above those of a method in VASP, whose static constant erred by about 25% against measured oxides. That one was 1.6 to 1.8 times too high for five of nine films with much La or Zr, and only 0.4 to 0.6 of the four highest measured constants, those of Nb₂O₅, SrTa₂O₆, LaLuO₃ and a bismuth borate.", "electronic_dielectric_constant": 2.22, "static_dielectric_constant": 4.18, "mean_born_charges_e": {"Al": 2.76, "O": -1.61, "Si": 3.21}}, "run_times": ["r²SCAN+rVV10 relaxation, perturbation theory with a field and Allen–Feldman sums in our DFT code (101 atoms): 447 s on 16 vCPUs (AMD EPYC)."]}